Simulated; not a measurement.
{"formula": "LiSr2YTe4", "space_group": "P2/m", "property": "refractive index and optical absorption", "method": {"name": "r²SCAN with spin–orbit coupling, by independent particles, with the shift that would give HSE06's gap without the coupling, and without excitons, local fields or phonons", "program": "dft", "known_error": "In our tests it missed 15 measured gaps of compounds of Tl, Pb or Bi by 0.4 eV on average, mostly too low, and eight refractive indices were 4% too high."}, "notes": ["Each transition is smeared by 0.1 eV, which limits how well an onset is placed.", "The onsets share the error of HSE06's gap. In our tests on 150 semiconductors to which it gave 1 to 4 eV, HSE06 missed the measured gap by 0.3 eV on average, and was up to about 1 eV too narrow in ionic ones.", "The remaining notes are on the crystal's structure and ground state.", "Without spin–orbit coupling, a narrow gap in r²SCAN+rVV10 of a compound of Sb, Te, Hg or Tl can be too wide as well as too narrow.", "With spin–orbit coupling a gap in r²SCAN+rVV10 is usually too narrow, so it needn't be nearer the real one than the gap without."], "caution": "Some of these results are doubtful; see the notes after them.", "structure": {"cell": {"a": 7.812, "b": 4.53, "c": 7.806, "beta": 108.91}, "sites": [["Li", "1a", 0, 0, 0], ["Sr", "1e", 0.5, 0.5, 0], ["Sr", "1g", 0.5, 0, 0.5], ["Y", "1f", 0, 0.5, 0.5], ["Te", "2m", 0.227, 0, 0.7438], ["Te", "2n", 0.2282, 0.5, 0.2461]], "relaxed_in": "r²SCAN+rVV10", "starting_structure": "a calculated one from the Alexandria database"}, "values": {"refractive_index_at_long_wavelengths": 2.54, "electronic_permittivity": 6.48, "refractive_index_at_589_nm": 2.85, "refractive_index_at_589_nm_by_polarisation": {"at 44° from c": 2.79, "along b": 2.84, "at 25° from a": 2.92}, "birefringence_at_long_wavelengths": 0.079, "birefringence_at_589_nm": 0.135, "abbe_number": null, "onset_of_direct_absorption_at_1_per_μm_eV": 2.43, "onset_above_band_gap_eV": 1.17, "onset_of_direct_absorption_at_10_per_μm_eV": 2.76, "direct_absorption_at_589_nm_per_μm": 0.33, "efficiency_of_an_ideal_solar_cell_0.5_μm_thick_by_direct_absorption_percent": 10.7}, "ground_state": {"method": "r²SCAN+rVV10", "program": "dft", "energy_above_hull_meV_per_atom": 47, "magnetic_order": "none"}, "notes_on_the_results": {"notes": ["Every transition is moved up by 0.33 eV, which without the coupling would make the least direct gap 1.53 eV, as in HSE06. The coupling narrows r²SCAN's least direct gap by 0.26 eV, to 0.93 eV, which the shift makes 1.26 eV. It narrows r²SCAN's band gap by 0.26 eV, and the same change turns the 1.53 eV in HSE06 into 1.26 eV.", "Direct absorption that is under 1 per μm, but can still matter in a thick piece, begins at the least direct gap of 1.26 eV.", "Some polarisation reaches 1 per μm at 2.16 eV, and at 2.55 eV all of them do, a spread of 0.39 eV. The first polarisation lies along b and the last at 35° from a, 90° apart. In between, the strongest absorption falls back to 1.0 per μm, at 2.35 eV.", "Up to 8 eV, the mean ε₂, smoothed by 0.1 eV, has peaks of 6.4 at 3.3 eV and 9.3 at 5.4 eV.", "Light of 589 nm lies above the direct gap, so the index there is the real part of a complex one, which we haven't tested and which can change fast with the wavelength. The mean index rises by 0.4149 from 656 to 486 nm, for an Abbe number of 4.5, which doesn't count, since the crystal absorbs at or near those wavelengths.", "Sunlight (AM1.5G) offers 37.0 mA/cm² above the band gap of 1.26 eV, of which a film 500 nm thick on a mirror, with no reflection at its front, absorbs 12.4. With only the radiative loss of a perfect absorber with that gap, a film's efficiency would be 10.7%.", "Without the coupling, by the same functional and shift, absorption would reach 1 per μm at 2.61 eV, which is 1.08 eV above its band gap of 1.53 eV; at 589 nm the absorption would be 0.30 per μm and the index 2.82; a film's efficiency would be 10.0%."]}, "run_times": {"this_property": ["r²SCAN single point, 2 runs (8 atoms): 11 s (32 k-points) and 26 s (128 k-points) on 4 vCPUs (Intel Xeon).", "r²SCAN single point with band energies, 2 runs (8 atoms, 32 k-points): 12 s (bands at 5 k-points) and 35 s (bands at 94 k-points) on 4 vCPUs (Intel Xeon).", "HSE06 single point with band energies (8 atoms, 54 k-points, bands at 4 k-points): 28 s on 16 vCPUs (Intel Xeon).", "r²SCAN+SOC single point with band energies (8 atoms, 32 k-points, with a search for the band edges over many further k-points): 8 s on 16 vCPUs (Intel Xeon).", "r²SCAN+SOC single point with independent-particle optics (8 atoms, 180 k-points, 1,440-point k-mesh for the optics, 220 bands): 3.4 min on 16 vCPUs (AMD EPYC).", "r²SCAN single point with independent-particle optics (8 atoms, 180 k-points, 1,440-point k-mesh for the optics, 110 bands): 60 s on 16 vCPUs (Intel Xeon).", "r²SCAN single point with independent-particle optics (8 atoms, 54 k-points, 110 bands, k·p interpolation between the k-points): 88 s on 4 vCPUs (Intel Xeon).", "Together these used 92 vCPU-minutes."]}}